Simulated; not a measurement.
{"material": "amorphous Zr₀.₇Er₀.₃O₁.₈₅ on Si", "family": "amorphous insulators on silicon, germanium and other cubic channels", "design": {"channel": "Si", "host": "Zr", "guest": "Er", "share": 0.3, "nitrogen": 0}, "what": "band alignment of amorphous Zr₀.₇Er₀.₃O₁.₈₅ and Si(001), as the mean of 10 stacks", "method": "A stack is periodic, with two abrupt interfaces on Si(001), and has no native oxide, interlayer, hydrogen or fixed charge. The insulator has just enough extra anions to take the electrons of the faces' cut bonds. The insulator was melted and quenched between the faces by the learned potential PET-MAD, with every mass set to 25 u, under restraints that keep the channel whole, its back bonds free of anions, the anions apart and the film unpolarised. Then r²SCAN relaxed it for up to about eight steps at one k-point, with the channel's inner planes held, and lined up the two sides by the potentials at their atoms. The insulator's edges are medians over 6 cells of the glass alone, which PET-MAD quenched and r²SCAN relaxed. They are from PBE0 with 1/ε∞ of exact exchange, in one snapshot of PET-MAD's zero-point and 300 K vibrations. The channel's edges are HSE06's at r²SCAN's lattice, with the valence edge raised as spin–orbit coupling raises r²SCAN's. The code is our DFT code, but for the channel's lattice and spin–orbit shift and the glass's ε∞, which are VASP's. The optical permittivity is from r²SCAN in VASP.", "check_against_measurements": {"summary": "This method failed its check, against internal photoemission from one group on 12 channels and photoemission from seven groups on silicon. Between channels, a change in the insulator's conduction edge over the channel's valence edge was 0.68 eV off (root mean square), where 0.5 was allowed and predicting no change gives 0.70. A change of insulator was 0.69 eV off for electrons, against 0.64, and 0.87 for holes, against 0.92. Without silica, both were about twice as far off as predicting no change. Against internal photoemission, the conduction edges of insulators other than silica lay 0.5 eV too low on silicon, on average, and 0.5 eV too high on germanium. Barriers for holes were 0.7 eV too high on average, and Al₂O₃'s and HfO₂'s on silicon 0.9 to 2.3 eV too high. Nine of the alloy channels weren't compared, SiGe among them. The channel's gap, which the barrier for electrons subtracts, is unchecked, as are the density, the permittivity and the bonds.", "properties": {}}, "known_limit": "Where our DFT code holds a lanthanide's 4f shell in the core, it uses pslibrary's PAW files with an added f projector. That projector was set by agreement with VASP, so a repeat in VASP isn't wholly independent.", "caveats": ["The potential feels no long-range field, and it sets where the ions near the interface end up, and so the interface's dipole. Melting eight pairs again in r²SCAN moved their mean barriers by up to 0.7 eV, and the standard errors leave that out.", "A stack has a gap if r²SCAN gives it over 0.3 eV at its one k-point. The others are averaged in, and the mean is unsound if they are the majority.", "The learned potential treated Er as Y. DFT has Er with its 4f shell in the core, so the edges leave out any 4f levels.", "By our own rule, a cell is partly crystallised if its cations' strongest Bragg peak is over half a perfect crystal's. Glassy ones have 0.15 to 0.4 of it, and some lie between.", "The hybrid's gaps of these glasses can miss those of real films by about 2 eV either way. Silica's is 9.9 eV against a measured 8.9 (Afanas'ev and Stesmans, 2000)."], "why_null": "On silicon, melts by this potential put the conduction edges of Al₂O₃, AlN and ZrO₂ 0.9 to 1.7 eV below those from internal photoemission, so such melts' barriers are left null where the cations are mostly Al or mostly Zr.", "against_photoemission": "This very pair wasn't compared. In the check's ZrO₂ on Si, the insulator's conduction edge over the channel's valence edge is 0.57 eV below the median of 3 series of measurements (whose values span 1.0 eV), and the barrier for holes is 0.30 eV above the median of 3 series of measurements (whose values span 0.6 eV). This design may miss by another amount.", "percent_of_stacks_with_a_gap": 90.0, "channel_gap_ev": 1.117, "values": {"electron_barrier_ev": null, "hole_barrier_ev": null, "insulator_gap_ev": 5.775, "density_g_cm3": 6.297, "optical_permittivity": 4.297}, "standard_errors_of_sampling": {"electron_barrier_ev": null, "hole_barrier_ev": null, "insulator_gap_ev": 0.128, "density_g_cm3": 0.078, "optical_permittivity": 0.063}, "standard_deviation_between_stacks_ev": 0.22, "with_the_glass_edges_from": {"r2scan": {"electron_barrier_ev": null, "hole_barrier_ev": null}, "hse06": {"electron_barrier_ev": null, "hole_barrier_ev": null}, "dielectric_dependent_pbe0_at_rest": {"electron_barrier_ev": null, "hole_barrier_ev": null}}, "partly_crystallised_but_counted_with_the_rest": {"stacks": "0 of 10", "cells_of_the_glass": "1 of 6"}, "definitions": "The barrier for holes is the channel's valence edge less the insulator's, and that for electrons is the insulator's conduction edge less the channel's. By our own rule, the glass's valence edge passes over one filled level for every 20 anions, which in oxides usually puts it 0.2 to 0.7 eV under the highest, and with nitrogen can put it further. Its conduction edge passes over up to as many empty levels that are spread over fewer than ten atoms.", "run_times": ["r²SCAN and HSE06 on the channel's crystal in our DFT code (8 atoms): 26 s on 16 vCPUs (Intel Xeon).", "melt, quench and vibrations of the glass with PET-MAD, 6 runs (97 atoms): 1,962 to 2,021 s each on 4 vCPUs (AMD EPYC).", "r²SCAN relaxation of the glass in our DFT code, 6 runs (97 atoms): 93 to 653 s each on 16 vCPUs (AMD EPYC, Intel Xeon).", "levels of the glass in our DFT code, once with HSE06 and twice with dielectric-dependent PBE0, 6 runs (97 atoms): 244 to 417 s each on 16 vCPUs (AMD EPYC, Intel Xeon).", "melt and quench of the insulator on the channel with PET-MAD, 10 runs (218 atoms): 455 to 1,350 s each on 16 vCPUs (AMD EPYC, Intel Xeon).", "r²SCAN relaxation of the stack in our DFT code, 10 runs (218 atoms): 136 to 282 s each on 16 vCPUs (AMD EPYC, Intel Xeon)."]}